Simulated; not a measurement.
{"fragment": "Ta(CH2)(CH3)2Cl2", "formula": "TaC3H8Cl2", "face": "ε-TaN(10-11)", "about": "Part of a network of reactions for the thermal atomic layer deposition of TaN on itself. The slab was cut from the crystal at rev-vdW-DF2's lattice (a = 5.210, c = 2.913 Å), and is 9.2 Å thick, with its lowest 58% of atoms held and N outermost. In rev-vdW-DF2 it had the lowest surface energy of 12 endings with the film's own formula, of 4 low-index faces that aren't polar, each in its smallest cell. In rev-vdW-DF2's tests of this slab with Cl, CO and an adatom, a finer k-mesh than the energies' moved an energy of adsorption by up to 0.02 eV (0.7%), a wider cell (where the site was the same) by 0.006 eV (0.3%), and more held layers by 0.03 eV (1.1%), where the percentages are of those energies' mean size. Vibrations are taken on a rigid slab, so by the reduced mass the stretch of a bond to one of its N, other than H's, can be a quarter or more too low. The film is taken to be this form of the crystal, though it may grow in another, or be amorphous.", "method": "Plane-wave PAW DFT. rev-vdW-DF2 made the structures and vibrations, from starts that learned potentials proposed, and r²SCAN+rVV10, optB88-vdW and RPBE are single points on those structures. optB88-vdW is close kin to rev-vdW-DF2, so their agreement shows little, and RPBE has no dispersion, so it binds large fragments too weakly. A star marks what is adsorbed. Each fragment is alone in its cell on a clean face, where a film that grows is crowded and rough. Energies are electronic, with no zero-point energy unless they say so. The slab is Ta48N48, with its lowest 56 atoms held, in a cell of 1.12 nm² by 27.5 Å, with a dipole correction. Its k-mesh is 2×2 shifted for structures and 3×3 shifted for energies, which are extrapolated from a Gaussian smearing of 0.2 eV. Each energy had a search for lower electronic states. rev-vdW-DF2's also tested for a magnet, and the other methods have spin only where it found one. Free molecules and solids were relaxed in rev-vdW-DF2 too, in cells and meshes of their own, and each method has one cutoff for them and the slab. Atoms count as bonded within 1.22 times the sum of their covalent radii plus 0.1 Å, and hollows of different stacking aren't told apart. Wavenumbers are with the slab held still, so by the reduced mass the stretch of a bond to one of its atoms is too low, by up to about half where that atom is much the lighter.", "search": "The learned potential PET-MAD relaxed 112 starts, which were made by docking it at random sites. It then tried 96 changes to the lowest. Another learned potential relaxed 144 more starts. DFT relaxed 2 of the proposed structures.", "known_errors": ["Against 9 binding energies of H, O and small molecules on Ru, Rh and Ir, derived from measurements, the mean absolute error was 0.33 eV (29% of the mean size) in rev-vdW-DF2, 0.49 (43%) in r²SCAN+rVV10, 0.33 (29%) in optB88-vdW and 0.29 (25%) in RPBE. In rev-vdW-DF2, all of them were too strong. RPBE's error is mostly that of NH₃ and two alkanes, which it binds too weakly or not at all. In rev-vdW-DF2, 7 differences between them of over 0.2 eV (0.61 on average) were 25% off, and 100% had the right sign. So rev-vdW-DF2 missed our pass mark (0.2 eV and 25%, with differences under 50% off and 85% right in sign). Trends between faces are barely tested. No measured case had a halogen, a precursor or a large ligand, or was on Mo or a compound.", "In all 26 whole reactions that were checked against tabulated enthalpies (of metal halides, carbonyls and RuO₄), all four methods put the way from the gaseous precursor to the film too far uphill, by a mean 1.6 to 1.9 eV a molecule (47% to 57% of the mean size). Their spread doesn't show this error, and how it's shared among the steps is unknown.", "A random 75 early fragments were searched again, about three times as hard and from another seed. In rev-vdW-DF2 that found a state over 0.1 eV lower (3% of a mean formation energy) in 6 of them, by at most 0.8 eV. The larger ones among them had had about 50 to 65 starts on PET-MAD, where later ones have 112."], "first_starts_that_became_something_else_on_PET-MAD": {"Ta(CH2)(CH3)2Cl* + Cl*": 33, "Ta(CH2)(CH3)2* + 2 Cl*": 24, "Ta(CH2)(CH3)Cl2* + CH3*": 13, "Ta(CH2)(CH3)Cl* + CH3* + Cl*": 8, "others": 7}, "formation_energy_eV": {"reaction": "Ta(solid) + 3 CH4(g) + 2 HCl(g) → Ta(CH2)(CH3)2Cl2* + 3 H2(g)", "rev-vdW-DF2": -2.82, "r²SCAN+rVV10": -3.32, "optB88-vdW": -3.16, "RPBE": -0.66, "range": "2.66 eV, 107% of their mean size (0.50 eV without RPBE)", "signs": "agree"}, "in_rev-vdW-DF2": {"bonded": "Ta to 1 N and 2 Ta; C to 2 Ta; Cl to 1 Ta; Cl to 2 Ta", "bonds_to_the_slab_Å": {"Ta1–N(s)": [1.98], "Ta1–Ta(s)": [3.13, 3.46], "C2–Ta(s)": [2.33, 2.42], "Cl13–Ta(s)": [2.5], "Cl14–Ta(s)": [2.58, 2.82]}, "own_bonds_Å": {"Ta1–C2": 2.18, "Ta1–C5": 2.17, "Ta1–C9": 2.19, "Ta1–Cl13": 2.65, "Ta1–Cl14": 2.72}, "bader_charge_e": -0.86, "bader_charges_e": {"Ta1": 2.26, "C2": -0.98, "C5": -0.47, "C9": -0.45, "Cl13": -0.63, "Cl14": -0.65}, "work_function_eV": {"clean": 4.28, "with_it": 4.14}, "d_band_centre_of_the_bonded_atoms_when_clean_eV": 0.88, "largest_move_of_a_slab_atom_Å": 0.12, "wavenumbers_cm-1": "46 67 81 96 107 124 147 155 167 175 198 207 232 262 266 307 362 460 492 506 545 561 580 598 634 687 786 1148 1171 1269 1361 1364 1374 1385 2817 2882 2884 2909 2945 2984 2991 2996", "poses_and_their_eV_above_it_on_the_structures_mesh": [["Ta to 1 N and 2 Ta; C to 2 Ta; Cl to 1 Ta; Cl to 2 Ta", 0.0], ["Ta to 1 N and 2 Ta; C to 2 Ta; C to 1 Ta; H to 1 Ta (×2); Cl to 1 Ta", 0.64]], "structure_Å": "Ta1 0.00 0.00 1.78; C2 -1.23 1.58 0.92; H3 -0.84 2.48 1.44; H4 -2.29 1.41 1.22; C5 0.05 -1.06 3.67; H6 1.03 -0.86 4.13; H7 -0.74 -0.74 4.37; H8 -0.05 -2.15 3.53; C9 1.17 1.65 2.60; H10 0.51 2.20 3.29; H11 1.56 2.39 1.87; H12 2.04 1.30 3.18; Cl13 -2.31 -1.29 1.86; Cl14 2.59 -0.74 1.37; Ta(s) -0.52 0.71 -1.22; Ta(s) -1.78 -1.90 -0.50; N(s) 0.01 -0.97 0.05; Ta(s) -1.78 3.33 -0.52; Ta(s) 1.49 -2.01 -0.90; Ta(s) 3.65 0.68 -0.51"}, "run_times": ["a search for a fragment's poses with the learned potential PET-MAD (110 atoms): 1,041 s on 16 vCPUs (AMD EPYC).", "relaxations with a learned potential, and not DFT (110 atoms): 40 s on one shared H100.", "rev-vdW-DF2 relaxation of a slab, 3 runs (96 to 110 atoms): 72 to 483 s each on 16 vCPUs (AMD EPYC).", "rev-vdW-DF2 single point on a slab, with a search for lower electronic states, 3 runs (96 to 110 atoms): 88 to 853 s each on 16 vCPUs (AMD EPYC, Intel Xeon).", "r²SCAN+rVV10 single point on a slab, with a search for lower electronic states, 2 runs (96 to 110 atoms): 280 to 329 s each on 16 vCPUs (AMD EPYC).", "optB88-vdW single point on a slab, with a search for lower electronic states, 2 runs (96 to 110 atoms): 107 to 127 s each on 16 vCPUs (AMD EPYC, Intel Xeon).", "RPBE single point on a slab, with a search for lower electronic states, 2 runs (96 to 110 atoms): 103 to 109 s each on 16 vCPUs (AMD EPYC, Intel Xeon).", "rev-vdW-DF2 force constants of an adsorbate by finite differences in the DFT code, 3 runs (110 atoms): 764 to 1,194 s each on 16 vCPUs (AMD EPYC, Intel Xeon)."]}